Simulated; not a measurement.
{"formula": "Ra2YbRuO6", "space_group": "Fm-3m", "property": "refractive index and optical absorption", "method": {"name": "r²SCAN by independent particles, moved to HSE06's gap, without excitons, local fields, phonons or spin–orbit coupling", "program": "dft", "known_error": "We have no test on compounds of ytterbium, and in our tests on 54 other crystals with direct gaps over 1.2 eV, it missed the refractive index measured below the gap by 3% on average."}, "notes": ["Spin–orbit coupling, which is left out, splits a partly filled f shell, and may change the gap and this spectrum markedly.", "The onsets share the error of HSE06's gap. In our one test on a magnet of a 4d or 5d metal HSE06's gap was about 2 eV wider than the measured one, and in 44 magnetic insulators of 3d metals it missed by 0.7 eV on average.", "The remaining notes are on the crystal's structure and ground state.", "Nearly all the compounds of Ra from which the hull is built are copies of like elements' compounds, so a missing competing phase is likelier than usual.", "r²SCAN binds trivalent Yb too weakly, by about 0.6 eV for each Yb atom beyond its usual error, and divalent YbCl₂ by 0.4, in our tests against measurement. It also puts Yb's filled 4f levels too high, which narrows the gap of a compound of divalent Yb or closes it.", "Beside the open 4f shell of trivalent Ce, Eu or Yb, the gap in r²SCAN usually opens at the 4f levels, and was 4 to 8 times too narrow in our tests on five oxides.", "r²SCAN can choose the wrong magnetic order, or give one to a crystal that really has none."], "caution": "Some of these results are doubtful; see the notes after them.", "structure": {"cell": {"a": 8.385}, "sites": [["Ra", "8c", 0.25, 0.25, 0.25], ["Yb", "4a", 0, 0, 0], ["Ru", "4b", 0.5, 0.5, 0.5], ["O", "24e", 0.2647, 0, 0]], "relaxed_in": "r²SCAN", "starting_structure": "a guess, made by putting other elements into another crystal's structure, with its cell estimated from like compounds, by learned potentials and a fit to DFT's volumes"}, "values": {"refractive_index_at_long_wavelengths": 2.32, "electronic_permittivity": 5.38, "refractive_index_at_589_nm": 2.56, "abbe_number": null, "onset_of_direct_absorption_at_1_per_μm_eV": 2.28, "onset_above_band_gap_eV": 0.05, "onset_of_direct_absorption_at_10_per_μm_eV": 2.45, "direct_absorption_at_589_nm_per_μm": 0, "efficiency_of_an_ideal_solar_cell_0.5_μm_thick_by_direct_absorption_percent": 16.3}, "ground_state": {"method": "r²SCAN", "program": "dft", "energy_above_hull_meV_per_atom": 0, "magnetic_order": "antiferromagnetic", "kind_of_order_is_decided_in_this_method": false}, "notes_on_the_results": {"notes": ["The shift to HSE06's gap, of 1.82 eV, is probably set by d or f levels. It would then be false for the other transitions, and this spectrum far from the real one.", "Every transition is moved up by 1.82 eV, which makes the least direct gap 2.28 eV, as in HSE06. The band gap in HSE06 is 2.22 eV, and without phonons nothing is absorbed between the two.", "The transition across r²SCAN's least direct gap is weak: its Kane energy 2|p|²/m is 0.04 eV, as a mean over polarisations. No transition at that point up to 3.0 eV higher has a mean Kane energy of 1 eV.", "Some polarisation reaches 1 per μm at 2.28 eV, and at 2.36 eV all of them do, a spread of 0.09 eV.", "Up to 9 eV, the mean ε₂, smoothed by 0.1 eV, has 5 peaks, of which the lowest in energy and the most prominent are 1.9 at 2.5 eV, 4.9 at 3.6 eV, 6.1 at 4.8 eV and 3.0 at 7.4 eV.", "The mean index rises by 0.0092 from 656 to 486 nm, for an Abbe number of 170.9, which doesn't count, since the crystal absorbs at or near those wavelengths.", "The mean indices, the absorption, its onsets and the efficiency are from n and k averaged over the three principal polarisations, whose permittivities are the eigenvalues of the complex tensor. The electronic permittivity is the mean of those eigenvalues in the static limit, and so needn't be the mean index squared.", "Sunlight (AM1.5G) offers 10.2 mA/cm² above the band gap of 2.22 eV, of which a film 500 nm thick on a mirror, with no reflection at its front, absorbs 9.2 by direct transitions. With only the radiative loss of a perfect absorber with that gap, a film's efficiency would be 16.3%. That is as uncertain as the absorption near the edge.", "The shift exceeds the gap that it corrects, so the strength of the absorption near the edge is uncertain. Where that absorption is strong, the index is uncertain too, even at long wavelengths. A first run for the spectrum, which isn't listed, settled in another electronic state. It was repeated from the ground state's saved density, and its time includes finding that density again. That density is from an SCF without the optical output, with a smearing of 0.05 eV, starting moments of up to 1.54 μB (the ground state's reach 1.54) and the setting mixing: {negative_modes: turned}. The listed iterations are the optical run's alone. The same happened to the run for the transitions at the least direct gap. In a magnet one shift for all transitions is crude, and those within an ion's own shell, which colour many such crystals, are missing. Its magnetic order, with its orbitals, has less symmetry than the given structure, and so adds to any difference between polarisations. Domains, or warmth, would average that part out. r²SCAN misplaces the f levels of Yb, so the transitions from or to them are unreliable.", "The order of its spins splits polarisations that the given structure makes alike, so the spread of the onsets is unsure, and the birefringence may owe something to that order.", "HSE06 can hold up moments and open a false gap in a compound of a 4d or 5d metal that is really a metal, as many ruthenates and molybdates are.", "The remaining notes are on the crystal's structure and ground state.", "Two compounds that might be among its lowest competing phases, Ra₃YbRu₂O₉ (structure by analogy, space group P6_3/mmc, with 30 atoms in its primitive cell) and Ra₄YbRu₃O₁₂ (structure by analogy, space group R-3m, with 20 atoms in its primitive cell), went uncalculated, so the energy above the hull may be too low.", "The magnetic order is undecided, since the states that were compared may fill their orbitals differently.", "The ground state leaves out spin–orbit coupling, which is strong on Ru, and can change or remove the moments, and with them the order and any gap."]}, "run_times": {"this_property": ["HSE06 single point with band energies, with its SCF unconverged (20 atoms, 18 k-points, bands at 8 k-points, spin-polarised): 77 s on 32 vCPUs (Intel Xeon).", "HSE06 single point with band energies (20 atoms, 18 k-points, bands at 8 k-points, spin-polarised): 22 min on 32 vCPUs (Intel Xeon).", "r²SCAN single point with independent-particle optics, 2 runs (20 atoms, 140 k-points, spin-polarised): 6.8 min (1 k-point for the optics, 64 empty bands) and 59 min (103 empty bands, k·p interpolation between the k-points) on 16 vCPUs (Intel Xeon).", "Together these used 30 vCPU-hours."]}}